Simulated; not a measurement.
{"formula": "RbNa2SbS4", "space_group": "I-42m", "property": "orbital make-up of the electronic states", "method": {"name": "r²SCAN+rVV10, with Löwdin's projections of the states", "program": "our DFT code", "known_error": "In our tests on 61 crystals, our DFT code and VASP agreed within 0.05 eV on a centre and 1 point on a share nine times in ten, but another choice of orbitals often changes a share by 10 to 60% of itself, and typically moves a centre by 0.1 eV, or by 0.3 for an early metal's d and 0.7 for a metal's p."}, "notes": ["Our DFT code projects the states on free atoms' orbitals, made orthogonal by Löwdin's method, and our own script averages over energy, so counts and shares are approximate.", "A shell's centre is the mean energy of the middle 80% of its filled states, over all its element's atoms, and its marks are the means around their 10% and 90% points. Its count includes its share of the bonds, so a formally empty shell has one too.", "Energies are from the valence-band top, and states are counted down to −17 eV. A shell may have gaps between its marks, so its centre is a mean and needn't be a level. Weight in a distant band can pull a mark far out, and the centre too.", "The shares of the highest filled and the lowest empty state are means over any states that are degenerate with them. Those within 0.3 eV can differ, since a flatter band nearby can outweigh that state.", "The rest of the states lies in shells that aren't named, such as most elements' outer s, or in no orbital, as between the atoms. Most metals' empty p shells aren't projected on, so their neighbours' counts and shares take in part of that weight.", "These states are calculated without spin–orbit coupling, which would split Rb 4p and Sb 5p.", "The remaining notes are on the crystal's structure and ground state.", "The gap in r²SCAN+rVV10 is typically 20 to 30% too narrow, by our tests."], "structure": {"cell": {"a": 7.254, "c": 8.441}, "sites": [["Rb", "2a", 0, 0, 0], ["Na", "4d", 0, 0.5, 0.25], ["Sb", "2b", 0, 0, 0.5], ["S", "8i", 0.1896, 0.1896, 0.3456]], "relaxed_in": "r²SCAN+rVV10", "starting_structure": "a calculated one, made by putting other elements into a structure from the Materials Project or the Crystallography Open Database and relaxing it with the learned potential PET-OMat"}, "values": {"filled_shells": {"Rb 4p": {"electrons_per_atom": 6.0, "centre_eV": -9.46, "lower_mark_eV": -9.5, "upper_mark_eV": -9.4}, "Sb 5s": {"electrons_per_atom": 1.3, "centre_eV": -10.09, "lower_mark_eV": -13.3, "upper_mark_eV": -6.9}, "Sb 5p": {"electrons_per_atom": 2.5, "centre_eV": null, "lower_mark_eV": null, "upper_mark_eV": -2.9}, "S 3p": {"electrons_per_atom": 4.9, "centre_eV": -1.19, "lower_mark_eV": -3.7, "upper_mark_eV": -0.2}}, "shares_within_0.3_eV_of_the_valence_band_top_percent": {"S 3p": 98, "the rest": 2}, "shares_within_0.3_eV_of_the_conduction_band_bottom_percent": {"S 3p": 59, "Sb 5s": 28, "Sb 5p": 1, "the rest": 12}, "shares_of_the_highest_filled_state_percent": {"S 3p": 99, "the rest": 1}, "shares_of_the_lowest_empty_state_percent": {"S 3p": 59, "Sb 5s": 28, "the rest": 13}}, "ground_state": {"method": "r²SCAN+rVV10", "program": "our DFT code", "energy_above_hull_meV_per_atom": 0, "magnetic_order": "none"}, "notes_on_the_results": {"notes": ["Part of Sb 5p lies far down, among the s bands, which pull its lower mark down to −11.5 eV, and can pull its centre too, which comes out at −5.36 eV, so neither is given as a value.", "The highest energy at which Rb 4p holds most of the states is −9.35 eV, and the next band begins 2.25 eV above that."]}, "run_times": {"this_property": ["Our DFT code, r²SCAN+rVV10 single point with density of states (8 atoms, 5×5×5 k-mesh, 11×11×11 k-mesh for the density of states): 17 s on 16 vCPUs (Intel Xeon)."]}}